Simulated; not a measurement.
{"title": "Selective deposition: MoO₂Cl₂ [dichlorodioxomolybdenum] on a layer of the inhibitor SiMe₃(NMe₂) [(dimethylamino)trimethylsilane] on amorphous WO₃ with 4.1 OH per nm² (a model of tungsten's native oxide)", "layer": {"each_molecule_binds_by": "SiMe₃(NMe₂) + H* → SiC₃H₉* + C₂H₇N", "molecules_in_the_full_cell": 4, "molecules_per_nm2": 2.7, "note": "The layer is taken as given here, whether or not it would form and last at a process's temperature."}, "notation": "A star marks what is bound to the surface, and an inhibitor's group is written as its formula in square brackets.", "series": [{"series": "Selective deposition: MoO₂Cl₂ [dichlorodioxomolybdenum] on a layer of SiMe₃(NMe₂) [(dimethylamino)trimethylsilane] on each surface", "what_changes": "the surface"}, {"series": "Selective deposition: each precursor on a layer of SiMe₃(NMe₂) [(dimethylamino)trimethylsilane] on amorphous WO₃ with 4.1 OH per nm² (a model of tungsten's native oxide)", "what_changes": "the precursor"}, {"series": "Selective deposition: MoO₂Cl₂ [dichlorodioxomolybdenum] on a layer of each inhibitor on amorphous WO₃ with 4.1 OH per nm² (a model of tungsten's native oxide)", "what_changes": "the inhibitor"}], "method": {"slab": "The slab is a free film of fixed area, which a learned potential quenched from the melt, gave three split water molecules on top, and annealed. r²SCAN+rVV10 then relaxed it, and found no lower form in three anneals of 2 ps from 700 K. Its lower part is held, and its back is bare. Learned potentials proposed the layer's packing. For this record DFT relaxed all but the 41 held atoms of the slab's 153 (W₂₄Si₄C₁₂H₃₈O₇₅), in a periodic cell of 13.00 by 13.00 Å at 120° (1.46 nm²) that is 30 Å high. Those atoms and that height are the full layer's.", "dft": "Plane-wave PAW DFT, with a cutoff of 540 eV (around which the plane waves fade out), the Γ point alone, Gaussian smearing of 0.01 eV and a dipole correction. Each gas is one molecule in a box, at the same cutoff. Structures were converged on r²SCAN+rVV10's own forces, to 0.05 eV/Å, or at worst 0.1, unless a doubt says otherwise, by our optimiser, in which a learned potential only chooses the next point. Each energy is then a single point with a search for lower electronic states, magnetic ones included. The values in HSE06-D3(BJ), optB88-vdW, rev-vdW-DF2 and ωB97M-V are such single points on r²SCAN+rVV10's structures, and not those methods' own minima or saddles.", "search": "The structures were proposed by the potential PET-MAD (PET-MAD-S 1.6, learned from r²SCAN without spin), with D3(BJ) added. For binding, the whole precursor was dropped on the layer from up to 32 starts, and the lowest were briefly annealed with the layer. A reaction's own start counts as bound too, unless the potential's way in to it has a hump that would hinder it. A lower start behind such a hump is noted, or listed as a reaction if it binds by over 1.8 eV. Each search's energies count from the lowest, in DFT, of a few forms of the layer alone, among them any lower one that it had itself made. These reactions were searched, unless a note says otherwise: the sort that is fastest on the clean face and up to two others, at the roomiest places that the layer leaves, and the likeliest of a few sorts of attack on the inhibitor. For each, the precursor was lowered into the layer from up to 32 starts, held with its bonds half made, and annealed. The lowest structures were climbed to saddles, or scanned along those bonds. Where the top was low, the precursor was also drawn back out by stages, to look for a higher point on its way in. DFT then converged the best path's top and its products, but didn't follow the path between them. A saddle has a negative curvature in DFT along the reacting bonds, and may have soft unstable motions besides. Where none was reached, the top is a structure that springs held, without the springs' energy, which can lie above or below the true saddle. Where the way in has a top too, the values are for the one whose free energy at 500 K is estimated to be higher, and each rate takes whichever is higher by its own method and temperature. A second learned potential also annealed some of the best structures, and its structure is used where DFT found that clearly lower. A lower pose or path, or another reaction altogether, may exist.", "states": "All of these are r²SCAN+rVV10's, unless a key names another method. An atom's number is its place in the cell, and a bonded neighbour is any atom within about 1.3 times the sum of the covalent radii, which at a saddle can be a mere contact. Energies count from the surface before the step, with any arriving gas far away. A slab's gap and edges are those of the whole thin slab at its k-points, surface states and underside included, so they aren't the material's own. The dipole is the whole cell's, and is positive where its positive end is on top. The room above a site is the mean distance to the inhibitors' nearest heavy atom from points 1.5, 3 and 4.5 Å above it, each counted up to 6 Å. Positions are those of the precursor and the atoms that hold it, with the vacuum along +z.", "rates": "Rates are by transition-state theory, from each named method's energies on r²SCAN+rVV10's structures, with a value for each temperature. The spread is the range of the methods' logarithms. rev-vdW-DF2 and optB88-vdW are close kin, so their agreement shows little. Gases are ideal, with their translation, rigid rotation, symmetry number and spin. Calculated vibrations are r²SCAN+rVV10's harmonic ones, of the whole molecule and of the surface's light atoms that it engages. A small imaginary one counts as real, and any under 50 cm⁻¹ is raised to that. Vibrations from the clean face are r²SCAN+rVV10's harmonic ones for the same sort of state without the inhibitor, so they leave out any entropy that crowding takes. Estimated vibrations come from a rule of ours, which turns a gas's rigid motions into soft vibrations and is fitted to calculated ones, so their prefactors are only typical ones. On 919 calculated states, most of them outside that fit, it misses the free energy's thermal part by 12% on average (about 13-fold in a rate at 280 °C), and by far more with bulky ligands, so it's shifted to match a like calculated state where there is one. Every site is taken to cover 0.2 nm², to match the calculated one, to ignore its neighbours and to trap each molecule that strikes it while it's empty. Desorption follows from that by detailed balance. “At once” marks a constant over kT/h, about 10¹³ s⁻¹, where this theory fails and no spread is given. A reaction's rate is how fast an unreacted site is converted for good, if that were its only reaction. A product can fall back until its by-product leaves, or until a further step uses it up, which is assumed to take a second. Only the time that a site spends unreacted is counted, so a rate can exceed that step's. The rate includes the wait for a molecule, so it can't exceed the collisions, and methods that all reach that limit may still differ on the barrier. Tunnelling, other conformers and a weakly bound molecule's free gliding are left out, so the spread isn't the whole error. These are single steps on an ideal face, and not rates of growth."}, "known_errors": ["This method's transition states missed our check against measurements: r²SCAN+rVV10 put 18 of 19, mostly of small molecules on silicon and metals, lower against the gas than experiments do, and was off by 0.38 eV on average (76% of their mean size, or 3.7 decades in a rate at 250 °C), and rev-vdW-DF2 by 0.30 eV (59%). A second check judged r²SCAN+rVV10's mean errors by pass marks that we fixed beforehand. Its measurements are mostly of small molecules, and its desorptions mostly of weakly bound ones, near 200 K. The 55 free-energy barriers to desorption from metals were 22% off, mostly too high, which passes, but is no better than guessing one value for all (rev-vdW-DF2 was 30% off, mostly too low, and misses). Without Au and Ag r²SCAN+rVV10's error is 32%, which would miss. The 31 on bare oxides and graphite were 18% off, which passes (rev-vdW-DF2 was 29% off, and misses). The 20 prefactors of desorption were 1.5 decades off, mostly too high, which only just passes, but is no better than guessing one value for all. The 16 free-energy barriers to a first reaction on metals were 26% off, mostly too low, which misses (rev-vdW-DF2 was 26% off, mostly too low, and misses). The 14 free-energy barriers to a layer's decomposition on metals were 51% off, mostly too high, which misses, and is no better than guessing one value for all (rev-vdW-DF2 was 50% off, and misses). The worst was four times too high, in a perfect layer that left its fragments no free site, and 3 more layers gave no value. The 10 chances that a precursor reacts at a collision were 4.2 decades off, too high in 8, which misses, and is no better than guessing one value for all (rev-vdW-DF2 was 4.0 decades off, too high in 8, and misses). About half of those references are our estimates from the dose that saturates a face, whereas the calculation is for its best site. The 12 chances that H₂ or CH₄ reacts at a collision with a metal were 1.6 decades off, too high in 12, which passes (rev-vdW-DF2 was 1.0 decades off, too high in 10, and passes). The 43 full layers' densities were 27% off, which misses. On metals the outcome was right for 42 of 43 molecules that react on heating, and 18 of 27 that leave whole, which misses. Another 5 of its slowest cases hadn't ended. No rate was checked for a precursor of Mo, Ru or Hf, on a native oxide, or for any precursor on a layer.", "The layer is one packing in a small periodic cell, on an ideal slab, and a missing molecule repeats in every cell. A real layer has a range of gaps, and boundaries and dirt, and can spread aside to make room. A co-reactant can also change it, as by hydrolysing a silane's remaining ligands. So these numbers don't say whether a real film grows. No barrier in a layer has been checked against a measurement.", "Forty cases on layers were searched again, from another seed and with twice the effort. In r²SCAN+rVV10, 76 bound states moved by 0.06 eV on average (5% of the binding), and three were lower by 0.2 to 0.9 eV. 126 reactions' tops moved by 0.15 eV (13% of their mean distance from the gas's level): 12 were lower by 0.2 to 1.3 eV, and 14 higher by 0.2 to 1.0. So the fastest rate at 250 °C moved over a hundredfold on 17 of 75 faces. Both searches share their potentials and their rules for sites, and can miss the same path.", "Outside the rates, energies are electronic ones, extrapolated to no smearing, with no zero-point, thermal or entropy terms and no spin–orbit coupling. They hold for this slab and coverage, and the slab's size wasn't varied for this case.", "These are calculated steps on ideal slabs, and no forecast of whether or where a film grows, even where the methods agree. A rule that we built on such steps called 22 of 50 published cases of selective deposition rightly (44%), where always saying “no selectivity” gets 25."], "doubts": ["This is one patch of 1.5 nm² of one glass, whose sites differ from each other and from other patches'. All of its W is W(VI), where a real native oxide has lower oxides and the metal beneath it, which can take or give electrons."], "on_the_full_layer": {"doubts": ["Some of these results are doubtful; see the notes after them."], "the_layer_alone": {"room_above_the_roomiest_site_Å": 3.1, "gap_eV": {"r²SCAN+rVV10": 2.68, "HSE06-D3(BJ)": 3.57}, "band_edges_from_the_vacuum_eV": {"r²SCAN+rVV10": {"highest_filled": -6.74, "lowest_empty": -4.07}, "HSE06-D3(BJ)": {"highest_filled": -7.41, "lowest_empty": -3.84}}, "dipole_e_Å": 1.42}, "binding": {"value": {"quantity": "adsorption energy of the whole precursor, which is negative where it binds", "eV": {"r²SCAN+rVV10": -0.43, "HSE06-D3(BJ)": -0.56, "optB88-vdW": -0.53, "rev-vdW-DF2": -0.34, "ωB97M-V": -0.45}, "agreement": "The slab's 5 methods with dispersion agree on the sign, and span 0.22 eV, or 51% of r²SCAN+rVV10's value."}, "held_by": "no bond or hydrogen bond, going by distances", "shortest_distances_Å": {"its Mo to an inhibitor's H": 3.17}, "height_of_its_Mo_above_the_undisturbed_layer's_highest_heavy_atom_Å": 0.6, "bader_charge_of_the_bound_molecule_e": -0.01, "notes": ["HSE06-D3(BJ)'s values are less sure, since the program warned of the bound precursor and the layer alone (dispersion reference change)."]}, "reactions": [{"sort": "exchange of its Cl with the face's O–H", "equation": "O–H* + MoO₂Cl₂ → O–MoO₂Cl* + HCl"}, {"sort": "an attack across the Si–O bond that anchors the inhibitor", "equation": "O–[C₃H₉Si]* + MoO₂Cl₂ → O–MoOCl₂(O[C₃H₉Si])*", "outcome": "DFT converged a saddle, which in the learned potential leads from the whole precursor to the products. On the way in between the inhibitors, the potential found no hump that lay above both its own top of the reaction and a level 1.1 eV under the gas.", "values": [{"quantity": "energy of the saddle, from the layer and the gas apart", "eV": {"r²SCAN+rVV10": 1.44, "HSE06-D3(BJ)": 1.47, "optB88-vdW": 1.29, "rev-vdW-DF2": 1.5, "ωB97M-V": 1.57}, "agreement": "The slab's 5 methods with dispersion agree on the sign, and span 0.28 eV, or 19% of r²SCAN+rVV10's value."}, {"quantity": "barrier, from the bound precursor to the saddle", "eV": {"r²SCAN+rVV10": 1.87, "HSE06-D3(BJ)": 2.02, "optB88-vdW": 1.82, "rev-vdW-DF2": 1.84, "ωB97M-V": 2.02}, "agreement": "The slab's 5 methods with dispersion span 0.20 eV, or 11% of r²SCAN+rVV10's value."}, {"quantity": "reaction energy with all the products on the surface, from the layer and the gas apart", "eV": {"r²SCAN+rVV10": -0.13, "HSE06-D3(BJ)": -0.17, "optB88-vdW": -0.18, "rev-vdW-DF2": 0.03, "ωB97M-V": 0.03}, "agreement": "The slab's 5 methods with dispersion lie on both sides of zero, and span 0.21 eV, or 162% of r²SCAN+rVV10's value."}], "notes": ["HSE06-D3(BJ)'s values are less sure, since the program warned of the reaction's top, the products on the surface and the layer alone (dispersion reference change)."], "states": [{"state": "the reaction's top", "energy_eV": 1.44, "lengths_Å": {"Si141–O155": 1.84, "Mo154–O55": 3.31, "Si141–O55": 2.14}, "height_of_its_Mo_above_the_undisturbed_layer's_highest_heavy_atom_Å": -0.5, "bonded_neighbours_Å": {"O55": "W17 1.77, Si141 2.14", "Si141": "O155 1.84, O55 2.14, C150 1.85, C146 1.86, C142 1.92", "Mo154": "O156 1.66, O155 1.74, Cl157 2.23, Cl158 2.23", "O155": "Mo154 1.74, Si141 1.84"}, "bader_charges_e": {"O55": -1.09, "Si141": 2.99, "Mo154": 2.46, "O155": -1.05}, "gap_eV": {"r²SCAN+rVV10": 1.25, "HSE06-D3(BJ)": 2.06}, "dipole_e_Å": 1.95}, {"state": "the products on the surface", "energy_eV": -0.13, "lengths_Å": {"Si141–O155": 1.71, "Mo154–O55": 1.96, "Si141–O55": 3.93}, "height_of_its_Mo_above_the_undisturbed_layer's_highest_heavy_atom_Å": -1.2, "bonded_neighbours_Å": {"O55": "W17 1.85, Mo154 1.96", "Si141": "O155 1.71, C150 1.85, C146 1.85, C142 1.86", "Mo154": "O156 1.66, O155 1.80, O55 1.96, Cl157 2.28, Cl158 2.33", "O155": "Si141 1.71, Mo154 1.80"}, "bader_charges_e": {"O55": -1.06, "Si141": 3.02, "Mo154": 2.62, "O155": -1.23}, "gap_eV": {"r²SCAN+rVV10": 1.48, "HSE06-D3(BJ)": 2.34}, "dipole_e_Å": 1.33}]}], "not_searched": ["The clean face's reaction MoO₂Cl₂ → MoO₂Cl* + Cl* wasn't searched here.", "The clean face's reaction O–H* + MoO₂Cl₂ → O–MoOCl₂(OH)* wasn't searched here."], "rates": {"celsius": [250, 400, 550], "gas_pressure_Pa": 10, "log10_collisions_with_a_site_per_second": [4.2, 4.2, 4.1], "the_whole_molecule": {"vibrations": "estimated", "entropy_of_adsorption_J_per_mol_K_at_400_C_and_1_bar": -163, "desorption": {"log10_rate_constant_per_second": {"r²SCAN+rVV10": ["at once", "at once", "at once"], "rev-vdW-DF2": ["at once", "at once", "at once"], "optB88-vdW": [12.7, "at once", "at once"], "HSE06-D3(BJ)": [12.4, "at once", "at once"], "ωB97M-V": ["at once", "at once", "at once"]}}, "log10_share_of_sites_taken_if_it_did_not_react": {"r²SCAN+rVV10": [-9.4, -10.1, -10.6], "rev-vdW-DF2": [-10.3, -10.8, -11.1], "optB88-vdW": [-8.5, -9.4, -10.0], "HSE06-D3(BJ)": [-8.2, -9.2, -9.8], "ωB97M-V": [-9.2, -10.0, -10.4], "spread": [2.1, 1.6, 1.3]}}, "reactions": [{"equation": "O–H* + MoO₂Cl₂ → O–MoO₂Cl* + HCl"}, {"equation": "O–[C₃H₉Si]* + MoO₂Cl₂ → O–MoOCl₂(O[C₃H₉Si])*, where the inhibitor's group is in square brackets", "note": "By r²SCAN+rVV10 at 400 °C its product mostly falls back, so its rate rests on the assumed further step, and would be higher if that is quicker.", "vibrations": "estimated", "over_its_transition_state_from_the_bound_molecule": {"log10_prefactor_per_second_at_400_C": 11.8, "log10_rate_constant_per_second": {"r²SCAN+rVV10": [-5.8, -1.8, 0.6], "rev-vdW-DF2": [-5.5, -1.7, 0.8], "optB88-vdW": [-5.3, -1.5, 0.9], "HSE06-D3(BJ)": [-7.3, -3.0, -0.3], "ωB97M-V": [-7.2, -3.0, -0.3], "spread": [2.0, 1.5, 1.2]}}, "log10_rate_per_site_per_second_if_it_were_the_only_reaction": {"r²SCAN+rVV10": [-15.2, -13.1, -13.2], "rev-vdW-DF2": [-15.9, -14.2, -14.1], "optB88-vdW": [-13.8, -12.7, -12.9], "HSE06-D3(BJ)": [-15.5, -12.9, -13.0], "ωB97M-V": [-16.5, -14.3, -14.2], "spread": [2.7, 1.6, 1.3]}}]}, "notes_on_the_results": {"doubts": ["D3's coefficients for W switch near these structures, by a step of about 0.13 eV for each such atom, so HSE06-D3(BJ)'s values are less sure."]}}, "on_the_layer_with_one_molecule_missing": {"doubts": ["Some of these results are doubtful; see the notes after them."], "the_layer_alone": {"room_above_the_roomiest_site_Å": 4.2, "gap_eV": {"r²SCAN+rVV10": 2.61, "HSE06-D3(BJ)": 3.47}, "band_edges_from_the_vacuum_eV": {"r²SCAN+rVV10": {"highest_filled": -7.08, "lowest_empty": -4.47}, "HSE06-D3(BJ)": {"highest_filled": -7.72, "lowest_empty": -4.24}}, "dipole_e_Å": 1.09}, "binding": {"value": {"quantity": "adsorption energy of the whole precursor, which is negative where it binds", "eV": {"r²SCAN+rVV10": -0.75, "HSE06-D3(BJ)": -0.89, "optB88-vdW": -0.82, "rev-vdW-DF2": -0.6, "ωB97M-V": -0.81}, "agreement": "The slab's 5 methods with dispersion agree on the sign, and span 0.29 eV, or 39% of r²SCAN+rVV10's value."}, "held_by": "bonding of its Mo to the face's O", "shortest_distances_Å": {"its Mo to the face's O": 2.4}, "height_of_its_Mo_above_the_undisturbed_layer's_highest_heavy_atom_Å": 0.1, "bader_charge_of_the_bound_molecule_e": -0.03, "notes": ["HSE06-D3(BJ)'s values are less sure, since the program warned of the bound precursor and the layer alone (dispersion reference change)."]}, "reactions": [{"sort": "exchange of its Cl with the face's O–H", "equation": "O–H* + MoO₂Cl₂ → O–MoO₂Cl* + HCl", "outcome": "DFT converged a saddle, which in the learned potential leads from the whole precursor to the products. On the way in between the inhibitors, the potential found no hump that lay above both its own top of the reaction and a level 1.1 eV under the gas.", "values": [{"quantity": "energy of the saddle, from the layer and the gas apart", "eV": {"r²SCAN+rVV10": 0.58, "HSE06-D3(BJ)": 0.71, "optB88-vdW": 0.58, "rev-vdW-DF2": 0.79, "ωB97M-V": 0.82}, "agreement": "The slab's 5 methods with dispersion agree on the sign, and span 0.24 eV, or 41% of r²SCAN+rVV10's value."}, {"quantity": "barrier, from the bound precursor to the saddle", "eV": {"r²SCAN+rVV10": 1.33, "HSE06-D3(BJ)": 1.6, "optB88-vdW": 1.4, "rev-vdW-DF2": 1.39, "ωB97M-V": 1.64}, "agreement": "The slab's 5 methods with dispersion span 0.31 eV, or 23% of r²SCAN+rVV10's value."}, {"quantity": "that top less the same reaction's on the clean face, each from its own reactants apart, in its own cell and at its own best site, which needn't be the same one", "eV": {"r²SCAN+rVV10": 0.87, "HSE06-D3(BJ)": 1.03, "optB88-vdW": 0.86, "rev-vdW-DF2": 0.9, "ωB97M-V": 1.03}, "agreement": "The slab's 5 methods with dispersion agree on the sign, and span 0.17 eV, or 20% of r²SCAN+rVV10's value."}, {"quantity": "reaction energy with all the products on the surface, from the layer and the gas apart", "eV": {"r²SCAN+rVV10": 0.3, "HSE06-D3(BJ)": 0.26, "optB88-vdW": 0.19, "rev-vdW-DF2": 0.44, "ωB97M-V": 0.4}, "agreement": "The slab's 5 methods with dispersion agree on the sign, and span 0.25 eV, or 83% of r²SCAN+rVV10's value."}, {"quantity": "reaction energy with its last product in the gas, from the layer and the gas apart", "eV": {"r²SCAN+rVV10": 0.64, "HSE06-D3(BJ)": 0.6, "optB88-vdW": 0.55, "rev-vdW-DF2": 0.74, "ωB97M-V": 0.69}, "agreement": "The slab's 5 methods with dispersion agree on the sign, and span 0.19 eV, or 30% of r²SCAN+rVV10's value."}], "notes": ["HSE06-D3(BJ)'s values are less sure, since the program warned of the reaction's top, the products on the surface, the surface without what leaves and the layer alone (dispersion reference change)."], "states": [{"state": "the reaction's top", "energy_eV": 0.58, "lengths_Å": {"H100–Cl145": 1.44, "Mo142–O52": 1.91, "O99–H100": 1.31, "Mo142–Cl145": 2.92}, "height_of_its_Mo_above_the_undisturbed_layer's_highest_heavy_atom_Å": -1.0, "bonded_neighbours_Å": {"O52": "W45 1.89, Mo142 1.91", "O99": "W45 1.76", "H100": "Cl145 1.44", "Mo142": "O143 1.68, O144 1.68, O52 1.91, Cl146 2.26, Cl145 2.92", "Cl145": "H100 1.44, Mo142 2.92"}, "bader_charges_e": {"O52": -1.11, "O99": -0.97, "H100": 0.5, "Mo142": 2.56, "Cl145": -0.54}, "gap_eV": {"r²SCAN+rVV10": 2.39, "HSE06-D3(BJ)": 3.22}, "dipole_e_Å": 0.68}, {"state": "the products on the surface", "energy_eV": 0.3, "lengths_Å": {"H100–Cl145": 1.3, "Mo142–O52": 1.83, "O99–H100": 6.89, "Mo142–Cl145": 4.28}, "height_of_its_Mo_above_the_undisturbed_layer's_highest_heavy_atom_Å": -1.4, "bonded_neighbours_Å": {"O52": "Mo142 1.83, W45 2.00", "O99": "W45 1.70", "H100": "Cl145 1.30", "Mo142": "O143 1.69, O144 1.70, O52 1.83, Cl146 2.25", "Cl145": "H100 1.30"}, "bader_charges_e": {"O52": -1.09, "O99": -0.87, "H100": 0.35, "Mo142": 2.58, "Cl145": -0.37}, "gap_eV": {"r²SCAN+rVV10": 2.46, "HSE06-D3(BJ)": 3.3}, "dipole_e_Å": 0.65}, {"state": "the surface without what leaves", "energy_eV": 0.64, "lengths_Å": {"Mo142–O52": 1.84}, "height_of_its_Mo_above_the_undisturbed_layer's_highest_heavy_atom_Å": -1.4, "bonded_neighbours_Å": {"O52": "Mo142 1.84, W45 1.97", "O99": "W45 1.70", "Mo142": "O144 1.69, O143 1.69, O52 1.84, Cl146 2.26"}, "bader_charges_e": {"O52": -1.1, "O99": -0.87, "Mo142": 2.57}, "gap_eV": {"r²SCAN+rVV10": 2.5, "HSE06-D3(BJ)": 3.33}, "dipole_e_Å": 0.87}], "positions_Å": {"the reaction's top": "W45 6.20 5.12 15.49; O52 6.09 6.61 16.66; O99 7.36 4.35 16.55; H100 7.17 4.48 17.84; Mo142 6.04 7.53 18.34; O143 4.82 7.07 19.39; O144 5.54 9.04 17.80; Cl145 6.76 4.83 19.18; Cl146 7.88 8.07 19.53"}}, {"sort": "an attack across the Si–O bond that anchors the inhibitor", "equation": "O–[C₃H₉Si]* + MoO₂Cl₂ → O–MoOCl₂(O[C₃H₉Si])*", "outcome": "DFT converged a saddle, which in the learned potential leads from the whole precursor to the products. On the way in between the inhibitors, the potential found no hump that lay above both its own top of the reaction and a level 1.1 eV under the gas.", "values": [{"quantity": "energy of the saddle, from the layer and the gas apart", "eV": {"r²SCAN+rVV10": 0.7, "HSE06-D3(BJ)": 0.72, "optB88-vdW": 0.62, "rev-vdW-DF2": 0.83, "ωB97M-V": 0.87}, "agreement": "The slab's 5 methods with dispersion agree on the sign, and span 0.25 eV, or 36% of r²SCAN+rVV10's value."}, {"quantity": "barrier, from the bound precursor to the saddle", "eV": {"r²SCAN+rVV10": 1.45, "HSE06-D3(BJ)": 1.61, "optB88-vdW": 1.44, "rev-vdW-DF2": 1.43, "ωB97M-V": 1.69}, "agreement": "The slab's 5 methods with dispersion span 0.26 eV, or 18% of r²SCAN+rVV10's value."}, {"quantity": "reaction energy with all the products on the surface, from the layer and the gas apart", "eV": {"r²SCAN+rVV10": -0.81, "HSE06-D3(BJ)": -0.66, "optB88-vdW": -0.84, "rev-vdW-DF2": -0.61, "ωB97M-V": -0.68}, "agreement": "The slab's 5 methods with dispersion agree on the sign, and span 0.23 eV, or 28% of r²SCAN+rVV10's value."}], "notes": ["HSE06-D3(BJ)'s values are less sure, since the program warned of the reaction's top, the products on the surface and the layer alone (dispersion reference change)."], "states": [{"state": "the reaction's top", "energy_eV": 0.7, "lengths_Å": {"Si103–O143": 1.94, "Mo142–O56": 3.2, "Si103–O56": 1.94}, "height_of_its_Mo_above_the_undisturbed_layer's_highest_heavy_atom_Å": -0.5, "bonded_neighbours_Å": {"O56": "W73 1.80, Si103 1.94", "Si103": "C108 1.86, C112 1.89, C104 1.91, O143 1.94, O56 1.94", "Mo142": "O144 1.67, O143 1.75, O55 2.03, Cl146 2.32, Cl145 2.34", "O143": "Mo142 1.75, Si103 1.94"}, "bader_charges_e": {"O56": -1.16, "Si103": 3.01, "Mo142": 2.57, "O143": -1.02}, "gap_eV": {"r²SCAN+rVV10": 1.93, "HSE06-D3(BJ)": 2.67}, "dipole_e_Å": 0.74}, {"state": "the products on the surface", "energy_eV": -0.81, "lengths_Å": {"Si103–O143": 1.7, "Mo142–O56": 2.26, "Si103–O56": 3.55}, "height_of_its_Mo_above_the_undisturbed_layer's_highest_heavy_atom_Å": -0.8, "bonded_neighbours_Å": {"O56": "W73 1.77, Mo142 2.26", "Si103": "O143 1.70, C112 1.85, C108 1.85, C104 1.86", "Mo142": "O144 1.67, O143 1.81, O55 2.08, O56 2.26, Cl146 2.30, Cl145 2.34", "O143": "Si103 1.70, Mo142 1.81"}, "bader_charges_e": {"O56": -1.02, "Si103": 3.02, "Mo142": 2.67, "O143": -1.23}, "gap_eV": {"r²SCAN+rVV10": 2.11, "HSE06-D3(BJ)": 3.0}, "dipole_e_Å": 1.06}]}], "not_searched": ["The clean face's reaction MoO₂Cl₂ → MoO₂Cl* + Cl* wasn't searched here.", "The clean face's reaction O–H* + MoO₂Cl₂ → O–MoOCl₂(OH)* wasn't searched here."], "rates": {"celsius": [250, 400, 550], "gas_pressure_Pa": 10, "log10_collisions_with_a_site_per_second": [4.2, 4.2, 4.1], "the_whole_molecule": {"vibrations": "estimated", "entropy_of_adsorption_J_per_mol_K_at_400_C_and_1_bar": -193, "desorption": {"log10_prefactor_per_second_at_400_C": 18.0, "arrhenius_activation_energy_eV_at_400_C": {"r²SCAN+rVV10": 0.73, "optB88-vdW": 0.81, "HSE06-D3(BJ)": 0.87, "ωB97M-V": 0.8}, "log10_rate_constant_per_second": {"r²SCAN+rVV10": [10.9, 12.5, "at once"], "rev-vdW-DF2": [12.4, "at once", "at once"], "optB88-vdW": [10.2, 12.0, 13.1], "HSE06-D3(BJ)": [9.6, 11.5, 12.7], "ωB97M-V": [10.3, 12.1, 13.1], "spread": [2.8, null, null]}}, "log10_share_of_sites_taken_if_it_did_not_react": {"r²SCAN+rVV10": [-6.7, -8.4, -9.4], "rev-vdW-DF2": [-8.2, -9.5, -10.4], "optB88-vdW": [-6.0, -7.8, -9.0], "HSE06-D3(BJ)": [-5.4, -7.4, -8.6], "ωB97M-V": [-6.1, -7.9, -9.0], "spread": [2.8, 2.1, 1.8]}}, "reactions": [{"equation": "O–H* + MoO₂Cl₂ → O–MoO₂Cl* + HCl", "vibrations": "calculated and from the clean face and estimated", "over_its_transition_state_from_the_bound_molecule": {"log10_prefactor_per_second_at_400_C": 13.2, "arrhenius_activation_energy_eV_at_400_C": {"r²SCAN+rVV10": 1.34, "rev-vdW-DF2": 1.39, "optB88-vdW": 1.41, "HSE06-D3(BJ)": 1.61, "ωB97M-V": 1.64}, "log10_rate_constant_per_second": {"r²SCAN+rVV10": [0.4, 3.2, 5.0], "rev-vdW-DF2": [-0.2, 2.8, 4.7], "optB88-vdW": [-0.3, 2.7, 4.6], "HSE06-D3(BJ)": [-2.2, 1.2, 3.4], "ωB97M-V": [-2.6, 0.9, 3.2], "spread": [3.0, 2.3, 1.8]}}, "log10_reverse_rate_constant_per_second": {"r²SCAN+rVV10": [9.9, 10.4, 10.7], "rev-vdW-DF2": [9.2, 9.8, 10.2], "optB88-vdW": [8.8, 9.5, 10.0], "HSE06-D3(BJ)": [8.2, 9.1, 9.6], "ωB97M-V": [8.5, 9.3, 9.8], "spread": [1.7, 1.3, 1.1]}, "desorption_of_its_by_product": "at once", "log10_chance_that_a_colliding_molecule_reacts_before_it_leaves": {"r²SCAN+rVV10": [-10.6, -9.3, -8.5], "rev-vdW-DF2": [-12.6, -10.9, -9.8], "optB88-vdW": [-10.6, -9.3, -8.5], "HSE06-D3(BJ)": [-11.8, -10.3, -9.3], "ωB97M-V": [-12.9, -11.2, -10.0], "spread": [2.3, 1.9, 1.5]}, "log10_rate_per_site_per_second_if_it_were_the_only_reaction": {"r²SCAN+rVV10": [-6.4, -5.2, -4.4], "rev-vdW-DF2": [-8.4, -6.7, -5.6], "optB88-vdW": [-6.4, -5.2, -4.4], "HSE06-D3(BJ)": [-7.6, -6.1, -5.2], "ωB97M-V": [-8.7, -7.0, -5.9], "spread": [2.3, 1.8, 1.5]}}, {"equation": "O–[C₃H₉Si]* + MoO₂Cl₂ → O–MoOCl₂(O[C₃H₉Si])*, where the inhibitor's group is in square brackets", "note": "By r²SCAN+rVV10 at 400 °C its product mostly falls back, so its rate rests on the assumed further step, and would be higher if that is quicker.", "vibrations": "calculated and estimated", "over_its_transition_state_from_the_bound_molecule": {"log10_prefactor_per_second_at_400_C": 12.3, "log10_rate_constant_per_second": {"r²SCAN+rVV10": [-2.9, 0.4, 2.6], "rev-vdW-DF2": [-2.7, 0.7, 2.8], "optB88-vdW": [-2.8, 0.5, 2.7], "HSE06-D3(BJ)": [-4.4, -0.7, 1.7], "ωB97M-V": [-5.2, -1.3, 1.2], "spread": [2.5, 2.0, 1.6]}}, "log10_rate_per_site_per_second_if_it_were_the_only_reaction": {"r²SCAN+rVV10": [-9.7, -9.4, -10.4], "rev-vdW-DF2": [-10.9, -10.9, -11.7], "optB88-vdW": [-8.9, -9.2, -10.2], "HSE06-D3(BJ)": [-9.9, -10.5, -11.3], "ωB97M-V": [-11.3, -10.4, -11.2], "spread": [2.4, 1.7, 1.5]}}]}, "notes_on_the_results": {"doubts": ["D3's coefficients for W switch near these structures, by a step of about 0.13 eV for each such atom, so HSE06-D3(BJ)'s values are less sure."]}}, "run_times": ["annealing of the layer with the learned potential PET-MAD and D3(BJ), 2 runs (141 to 153 atoms): 362 s each on 16 vCPUs (Intel Xeon).", "search for the precursor's poses on the layer with the learned potential PET-MAD and D3(BJ), 2 runs (146 to 158 atoms): 626 to 755 s each on 16 vCPUs (AMD EPYC, Intel Xeon).", "search for the precursor's reaction in the layer with the learned potential PET-MAD and D3(BJ), 4 runs (146 to 158 atoms): 2,221 to 3,375 s each on 16 vCPUs (AMD EPYC).", "r²SCAN+rVV10 relaxation of a molecule in the DFT code, with the learned potential PET-MAD choosing the steps, 2 runs (2 to 5 atoms): 15 to 22 s each on 8 vCPUs (AMD EPYC).", "r²SCAN+rVV10 single point of a molecule in the DFT code, with a search for lower electronic states, 2 runs (2 to 5 atoms): 16 to 33 s each on 8 vCPUs (AMD EPYC).", "r²SCAN+rVV10 relaxation, with the learned potential PET-MAD choosing the steps, 15 runs (141 to 158 atoms): 29 to 443 s each on 16 vCPUs (AMD EPYC, Intel Xeon).", "anneals by molecular dynamics, and relaxations with a learned potential, and not DFT, 8 runs (146 to 158 atoms): 73 to 190 s each on one shared H100.", "r²SCAN+rVV10 single point, with a search for lower electronic states, 13 runs (141 to 158 atoms): 103 to 1,583 s each on 16 vCPUs (AMD EPYC, Intel Xeon).", "r²SCAN+rVV10 held relaxation, with the learned potential PET-MAD choosing the steps (158 atoms): 174 s on 16 vCPUs (AMD EPYC).", "r²SCAN+rVV10 search for a saddle in the DFT code, with the learned potential PET-MAD choosing the steps, 4 runs (146 to 158 atoms): 79 to 361 s each on 16 vCPUs (AMD EPYC).", "rev-vdW-DF2 single point, with a search for lower electronic states, 2 runs (141 to 153 atoms): 64 to 324 s each on 16 vCPUs (AMD EPYC, Intel Xeon).", "optB88-vdW single point, with a search for lower electronic states, 2 runs (141 to 153 atoms): 64 s each on 16 vCPUs (AMD EPYC).", "HSE06-D3(BJ) single point, with a search for lower electronic states, 2 runs (141 to 153 atoms): 21 to 22 s each on one H100.", "ωB97M-V single point, with a search for lower electronic states, 2 runs (141 to 153 atoms): 52 to 53 s each on one H100.", "rev-vdW-DF2 single point of a molecule in the DFT code, with a search for lower electronic states, 2 runs (2 to 5 atoms): 15 to 16 s each on 8 vCPUs (AMD EPYC).", "optB88-vdW single point of a molecule in the DFT code, with a search for lower electronic states, 2 runs (2 to 5 atoms): 11 to 15 s each on 8 vCPUs (AMD EPYC).", "HSE06-D3(BJ) single point of a molecule in the DFT code, with a search for lower electronic states, 2 runs (2 to 5 atoms): 14 to 23 s each on 8 vCPUs (AMD EPYC).", "ωB97M-V single point of a molecule in the DFT code, with a search for lower electronic states, 2 runs (2 to 5 atoms): 35 to 38 s each on 8 vCPUs (AMD EPYC).", "rev-vdW-DF2 single points on 5 structures in the DFT code, with a search for lower electronic states (158 atoms): 289 s on 16 vCPUs (AMD EPYC).", "optB88-vdW single points on 5 structures in the DFT code, with a search for lower electronic states (158 atoms): 282 s on 16 vCPUs (AMD EPYC).", "HSE06-D3(BJ) single points on 5 structures in the DFT code, with a search for lower electronic states (158 atoms): 105 s on one H100.", "ωB97M-V single points on 5 structures in the DFT code, with a search for lower electronic states (158 atoms): 303 s on one H100.", "rev-vdW-DF2 single points on 6 structures in the DFT code, with a search for lower electronic states (146 atoms): 770 s on 16 vCPUs (AMD EPYC).", "optB88-vdW single points on 6 structures in the DFT code, with a search for lower electronic states (146 atoms): 413 s on 16 vCPUs (AMD EPYC).", "HSE06-D3(BJ) single points on 6 structures in the DFT code, with a search for lower electronic states (146 atoms): 127 s on one H100.", "ωB97M-V single points on 6 structures in the DFT code, with a search for lower electronic states (146 atoms): 362 s on one H100.", "r²SCAN+rVV10 force constants by finite differences in the DFT code, 5 runs (141 to 146 atoms): 430 to 1,154 s each on 16 vCPUs (AMD EPYC, Intel Xeon).", "r²SCAN+rVV10 force constants by finite differences in the DFT code (5 atoms): 143 s on 8 vCPUs (AMD EPYC)."]}